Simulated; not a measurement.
{"step": "RhCp(CO)2* → Rh(cyclo[CCHCHCHCH])(CO)2* + H*", "covered_by": "NH*, 14 in the cell, or 7.9 a nm²", "abbreviations": {"Cp": "cyclopentadienyl, C5H5"}, "face": "Rh(211)", "about": "Part of a network of reactions for the thermal atomic layer deposition of Rh on itself. The slab was cut from the crystal at rev-vdW-DF2's lattice (a = 3.811 Å), and is 8.4 Å thick, with its lowest 50% of atoms held. It has (111) terraces three atoms wide, between (100) steps. In rev-vdW-DF2's tests of this slab with Cl, CO and an adatom, a finer k-mesh than the energies' moved an energy of adsorption by up to 0.02 eV (1.3%), a wider cell (where the site was the same) by 0.006 eV (0.4%), and more held layers by 0.03 eV (1.7%), where the percentages are of those energies' mean size. The clean slab has no moment in rev-vdW-DF2, but r²SCAN+rVV10 has a magnetic state that is 2 meV an atom lower, which isn't used.", "method": "Plane-wave PAW DFT in our DFT code. rev-vdW-DF2 made the structures and vibrations, from starts that learned potentials proposed, and r²SCAN+rVV10, optB88-vdW and RPBE are single points on those structures. optB88-vdW is close kin to rev-vdW-DF2, so their agreement shows little. RPBE has no dispersion, so it binds large fragments too weakly, to the slab and to each other. A star marks what is adsorbed. Energies are electronic, with no zero-point energy unless they say so. PET-MAD ran with D3 dispersion. The slab is Rh120, with its lowest 60 atoms held, in a cell of 1.78 nm² by 25 Å, with a dipole correction. Its k-mesh is 2×2 shifted for structures and 2×2 shifted for energies, which are extrapolated from a Gaussian smearing of 0.2 eV. Each energy had a search for lower electronic states. rev-vdW-DF2's also tested for a magnet, and the other methods have spin only where it found one. In a bond or a structure the slab's atoms are marked (s) and the layer's (l), and z is from the slab's highest atom under the layer alone. Atoms count as bonded within 1.22 times the sum of their covalent radii plus 0.1 Å, and hollows of different stacking aren't told apart. Wavenumbers are with the slab held still, so by the reduced mass the stretch of a bond to one of its atoms is too low, by up to about half where that atom is much the lighter. The layer is held still too, so the stretch of a heavy atom's bond to one of its light atoms can be several times too low. The layer's copies are spectators, and whatever the equation names is added to them. Every structure has that same count, which stay whole on the slab but are arranged anew, and its energy is taken against the layer alone, as its own search arranged it, which needn't be the lowest way. What is added can squeeze the spectators into the rest of a small cell, which can cost more than on a wide face at this coverage. Only a metal atom that is added, bare or in a complex, may bond to spectators, and not if one of its ligands is their like. Any other bond to one counts as another species, and so as another step. Whether such a layer would form, or last at a process's temperature, isn't tested here. Each reactant and product is at its lowest found, in a cell of its own with the whole layer. But RhCp(CO)2* was sought by landing the free molecule, so a lower form may lie behind a barrier. A path may pass through such a form, and the values still count from the given one.", "the_layer_alone_in_rev-vdW-DF2": {"copies_by_their_bonds": {"N to 3 Rh": 10, "N to 4 Rh": 4}}, "search": "The learned potential PET-MAD began 18 scans and 40 guesses with the bonds half made, tried tops in 64 further arrangements of the spectators, and refined the lowest. A further search put DFT's top on the clean face among the spectators. DFT tried only the lowest few paths, and a lower one may exist. Moves between sites, of the spectators too, are taken to be faster than the step.", "known_errors": ["Against 15 barriers of small molecules on Ru, Rh, Ir and NiAl, derived from measurements (three are those of functionals that match molecular beams, one of them RPBE), the mean absolute error was 0.41 eV (46% of the mean size) in rev-vdW-DF2, 0.50 (55%) in r²SCAN+rVV10, 0.35 (39%) in optB88-vdW and 0.16 (18%) in RPBE. On average rev-vdW-DF2 put the 7 from the gas 0.56 eV (77%) too low, the 5 splittings on the surface 0.29 eV (31%) too low and the 3 recombinations 0.28 eV (22%) too high. In rev-vdW-DF2, 29 differences between them of over 0.2 eV (0.87 on average) were 58% off, and 86% had the right sign. So rev-vdW-DF2 missed our pass mark (0.2 eV and 25%, with differences under 50% off and 85% right in sign). RPBE met it. Trends between faces are barely tested. No measured case had a halogen, a precursor or a large ligand, or was on Mo or a silicide.", "In all 26 whole reactions that were checked against tabulated enthalpies (of metal halides, carbonyls and RuO₄), all four methods put the way from the gaseous precursor to the film too far uphill, by a mean 1.6 to 1.9 eV a molecule (47% to 57% of the mean size). Their spread doesn't show this error, and how it's shared among the steps is unknown.", "That check is of clean faces. Among spectators only two values were checked, water's binding among O on Ru and CO's barrier to burning among O on Rh (with 0.44 of a layer, against the measured 0.5), and the mean absolute error was 0.18 eV (20% of the mean size) in rev-vdW-DF2, 0.33 (37%) in r²SCAN+rVV10, 0.18 (21%) in optB88-vdW and 0.27 (30%) in RPBE. These are too few for a pass.", "A lower arrangement may exist. A fragment that is no step's reactant has seldom had such a start.", "Of 161 random states and tops on covered faces, a search twice as long from another seed found one lower by over 0.1 eV for 29 (18%), by 1.12 eV at most, and only a higher one for 25. It found one for 1 of the 2 that had none.", "In 14 random cases with no spin in the narrower cells, VASP's r²SCAN+rVV10 gave the saddles' heights over their two ends within 0.008 eV of this program's on average (1.0% of their mean size), and 0.04 eV at worst."], "outcome": "The top is a saddle that was converged on DFT's forces, with a negative curvature along its mode. DFT relaxations from its two sides gave the structures before and after it. Those could stop at 0.05 eV/Å, so either may be a shelf and no true minimum. It's the highest point of a path of several stages, not all of which DFT followed. The saddle's mode hardly changes the reacting C–H distance, so it's mainly another motion, such as a turn, a slide or an approach to the slab.", "top_above_the_reactants_eV": {"covered": {"rev-vdW-DF2": 0.93, "r²SCAN+rVV10": 1.13, "optB88-vdW": 0.92, "RPBE": 0.61, "range": "0.52 eV, 58% of their mean size (0.21 eV without RPBE)"}, "clean": {"rev-vdW-DF2": 0.51, "r²SCAN+rVV10": 0.52, "optB88-vdW": 0.56, "RPBE": 0.59}}, "top_above_the_free_molecule_eV": {"covered": {"rev-vdW-DF2": -2.05, "r²SCAN+rVV10": -2.61, "optB88-vdW": -1.92, "RPBE": 0.55, "range": "3.16 eV, 177% of their mean size (0.69 eV without RPBE)", "signs": "differ, but only by RPBE's"}, "clean": {"rev-vdW-DF2": -4.29, "r²SCAN+rVV10": -4.85, "optB88-vdW": -4.08, "RPBE": -1.98}}, "entrance": "PET-MAD pressed the molecule through the layer onto the slab and lifted it off in several ways, and DFT relaxed only the highest point of the lowest one or two, with the height of its centre held and springs that keep its bonds from stretching far, which can raise it. A point whose layer then moved by over 0.8 Å is passed over, so the easiest way in may be lower. It lay 4.3 Å from the slab, and at -0.26 eV against the free molecule in rev-vdW-DF2. So no clear barrier over the gas was seen, but the potential may hide one further in.", "rates": {"about": "By transition-state theory, at kT/h over the highest in free energy of the top and the two sides, with no tunnelling, diffusion or count of equivalent paths. Where two fragments meet, a constant is per site, and is to be multiplied by both coverages. The adsorbate's atoms vibrate harmonically on a rigid slab, with imaginary modes and those under 50 cm⁻¹ raised to that, which understates the entropy of what is loosely bound. They leave out the layer's own vibrations and the entropy of its arrangements. The products apart have no energy here, so no rise to them is counted.", "°C": [200, 300, 400], "forward": {"rev-vdW-DF2_zero_point_change_to_the_top_eV": -0.08, "rev-vdW-DF2_prefactor_over_the_top_at_300_°C_per_s": "2.2e+12", "log10_rate_constant_per_s": {"rev-vdW-DF2": [3.2, 4.8, 6.0], "r²SCAN+rVV10": [1.1, 3.1, 4.5], "optB88-vdW": [3.3, 4.9, 6.0], "RPBE": [6.7, 7.7, 8.4], "range": [5.6, 4.6, 3.9], "range_without_RPBE": [2.2, 1.8, 1.5]}}, "from_the_gas": {"about": "Of an ideal gas that is trapped at every collision, and then either leaves or takes this step, on 15 sites a nm². It assumes a free way to where the path begins, which may be a ready hole in the layer, so the real chance may be orders of magnitude lower.", "collisions_per_site_and_s_at_10_Pa": [5400.0, 4900.0, 4500.0], "log10_chance_per_collision_if_the_way_in_is_free": {"rev-vdW-DF2": [0.0, 0.0, 0.0], "r²SCAN+rVV10": [0.0, 0.0, 0.0], "optB88-vdW": [0.0, 0.0, 0.0], "RPBE": [-11.9, -11.0, -10.4], "range": [11.9, 11.0, 10.4], "range_without_RPBE": [0.0, 0.0, 0.0]}}}, "in_rev-vdW-DF2": {"apart": {"RhCp(CO)2*": "Rh to 5 Rh; C to 1 Rh (×7)"}, "along_the_path": {"before": {"eV_against_the_top_on_the_structures_mesh": -0.39, "parting_C4–H5_Å": 2.0, "bonded": "Rh to 5 Rh; C to 1 Rh (×7)"}, "top": {"eV_against_the_top_on_the_structures_mesh": 0.0, "parting_C4–H5_Å": 2.15, "bonded": "Rh to 5 Rh; C to 1 Rh (×7)"}, "after": {"eV_against_the_top_on_the_structures_mesh": -0.34, "parting_C4–H5_Å": 2.46, "bonded": "Rh to 5 Rh; C to 1 Rh (×7); H to 2 Rh"}}, "at_the_top": {"bonds_to_the_slab_Å": {"Rh1–Rh(s)": [2.67, 2.69, 2.73, 2.87, 3.07], "C2–Rh(s)": [2.17], "C4–Rh(s)": [2.16], "C6–Rh(s)": [2.12], "C8–Rh(s)": [2.28], "C10–Rh(s)": [2.17], "C12–Rh(s)": [2.02], "C14–Rh(s)": [2.07]}, "own_bonds_Å": {"Rh1–C4": 2.07, "C2–C4": 1.48, "Rh1–H5": 1.57, "C4–C6": 1.49, "C6–C8": 1.43, "C2–C10": 1.44, "C8–C10": 1.46, "Rh1–C12": 2.05, "C12–O13": 1.19, "Rh1–C14": 1.96, "C14–O15": 1.18}, "bader_charge_e": -0.7, "bader_charges_e": {"Rh1": 0.34, "C2": -0.08, "C4": -0.19, "C6": -0.08, "C8": -0.11, "C10": -0.09, "C12": 0.8, "O13": -1.13, "C14": 0.85, "O15": -1.13}, "work_function_eV": {"the_layer_alone": 3.48, "with_it": 3.94}, "wavenumbers_cm-1": "223i 74 86 98 123 129 152 213 217 254 269 305 355 372 386 401 430 440 476 526 576 602 748 761 771 783 824 830 859 947 992 1002 1043 1110 1224 1285 1321 1350 1752 1805 2048 3061 3077 3094 3113", "to_the_nearest_spectators_Å": ["O13–H(l) 2.22", "H5–N(l) 2.52", "C8–H(l) 2.74"], "structure_Å": "Rh1 0.00 0.00 0.78; C2 2.34 2.12 1.55; H3 1.65 2.94 1.77; C4 1.88 0.76 1.21; H5 0.93 -1.17 1.25; C6 3.01 -0.12 1.62; H7 2.86 -1.15 1.94; C8 4.12 0.68 2.02; H9 4.98 0.32 2.60; C10 3.70 2.08 2.00; H11 4.20 2.86 2.58; C12 -1.07 1.60 1.50; O13 -0.93 2.42 2.35; C14 -1.12 -1.23 1.81; O15 -1.34 -1.70 2.87; Rh(s) -0.06 -0.97 -1.77; Rh(s) -0.55 1.63 -1.76; Rh(s) 1.87 0.80 -0.95; Rh(s) -2.46 1.28 0.07; Rh(s) -2.11 -1.48 0.01; Rh(s) 3.67 2.58 -0.11; Rh(s) 4.24 -0.11 -0.11; H(l) -0.50 4.05 0.91; N(l) 1.41 -3.26 -0.07; H(l) 6.29 1.67 0.67"}}, "doubts": ["Some of these results are doubtful; see the notes after them."], "notes_on_the_results": {"doubts": ["RhCp(CO)2* has a ring that lies on the surface, and holds its Rh by only one carbon, so it's well on the way to splitting.", "RhCp(CO)2* on the clean face is 0.55 eV higher in rev-vdW-DF2 in the lowest pose found with no bond past the usual limit.", "On PET-MAD 20 of 112 starts of RhCp(CO)2* on the clean face broke up, so it may split as it lands. Its state is only the lowest that stayed whole.", "The new bond has already formed in the minimum before this top. DFT didn't follow the way there, so the barrier may be too low."]}, "run_times": ["a search for a fragment's layers with the learned potential PET-MAD (200 atoms): 6,459 s on 16 vCPUs (Intel Xeon).", "anneals by molecular dynamics, and relaxations with a learned potential, and not DFT (148 atoms): 104 s on one shared H100.", "relaxations with a learned potential, and not DFT (148 atoms): 1 s on one shared H100.", "rev-vdW-DF2 relaxation of a slab in our DFT code, 4 runs (148 atoms): 178 to 219 s each on 16 vCPUs (AMD EPYC).", "rev-vdW-DF2 single point on a slab in our DFT code, with a search for lower electronic states, 3 runs (148 to 163 atoms): 102 to 560 s each on 16 vCPUs (AMD EPYC, Intel Xeon).", "a search for a fragment's poses with the learned potential PET-MAD (135 atoms): 2,460 s on 16 vCPUs (AMD EPYC).", "a search for a step's saddles with the learned potential PET-MAD, 3 runs (135 to 163 atoms): 456 to 4,732 s each on 16 vCPUs (AMD EPYC, Intel Xeon).", "a search for a fragment's poses among spectators with the learned potential PET-MAD (163 atoms): 1,726 s on 16 vCPUs (AMD EPYC).", "rev-vdW-DF2 search for a saddle and its ends in our DFT code, with the learned potential PET-MAD choosing the steps (163 atoms): 3,451 s on 16 vCPUs (Intel Xeon).", "r²SCAN+rVV10 single point on a slab in our DFT code, with a search for lower electronic states, 2 runs (148 to 163 atoms): 322 to 347 s each on 16 vCPUs (AMD EPYC).", "optB88-vdW single point on a slab in our DFT code, with a search for lower electronic states, 2 runs (148 to 163 atoms): 117 to 486 s each on 16 vCPUs (AMD EPYC, Intel Xeon).", "RPBE single point on a slab in our DFT code, with a search for lower electronic states, 2 runs (148 to 163 atoms): 103 to 306 s each on 16 vCPUs (Intel Xeon).", "rev-vdW-DF2 force constants of an adsorbate by finite differences in our DFT code, 3 runs (163 atoms): 1,655 to 2,911 s each on 16 vCPUs (AMD EPYC, Intel Xeon)."]}